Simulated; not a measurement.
{"formula": "La2ZnSe4", "space_group": "P2_1/m", "property": "effective masses", "method": {"name": "r²SCAN+rVV10 without spin–orbit coupling or phonons, as the bare bands' conductivity masses, averaged over each edge's carriers at 300 K", "program": "The DFT code and BoltzTraP2 26.3.1", "known_error": "In our tests against HSE06 with spin–orbit coupling, r²SCAN's mean masses were 8% off for the electrons of 12 semiconductors and 13% off for the holes of nine, which were mostly too light."}, "notes": ["A carrier's mass is the harmonic mean over directions.", "The distance to the next band is the least at one k-point, among the states within 0.1 eV of the edge.", "Coordinates of k are in the reciprocal axes of the conventional cell."], "caution": "The crystal's structure or ground state is in some doubt; see the notes after the results.", "values": {"electron_mass_mₑ": 0.41, "electron_masses_by_direction_mₑ": {"at 3° from the normal to the bc plane": 0.35, "at 3° from c": 0.41, "along b": 0.48}, "electron_density_of_states_mass_mₑ": 0.4, "effective_density_of_conduction_states_at_300_K_per_cm3": 6.3e+18, "conduction_bottom_at": "zone-boundary point k = (0.5, 0, 0)", "distance_to_the_next_conduction_band_eV": 1.29, "hole_mass_mₑ": 0.53, "hole_masses_by_direction_mₑ": {"along b": 0.21, "along a": 2.2, "normal to the ab plane": 2.3}, "hole_density_of_states_mass_mₑ": 0.93, "effective_density_of_valence_states_at_300_K_per_cm3": 2.3e+19, "valence_top_at": "Γ", "distance_to_the_next_valence_band_eV": 0.28}, "structure": {"cell": {"a": 6.805, "b": 6.868, "c": 8.273, "beta": 107.83}, "sites": [["La", "2e", 0.2274, 0.25, 0.0576], ["La", "2e", 0.2431, 0.25, 0.5608], ["Zn", "2e", 0.76, 0.25, 0.1918], ["Se", "2e", 0.5648, 0.25, 0.8944], ["Se", "2e", 0.5649, 0.25, 0.3897], ["Se", "4f", 0.0113, 0.5105, 0.2564]], "relaxed_in": "r²SCAN+rVV10", "starting_structure": "a calculated one from the Alexandria database"}, "ground_state": {"method": "r²SCAN+rVV10", "program": "dft", "energy_above_hull_meV_per_atom": 85, "magnetic_order": "none"}, "notes_on_the_results": {"notes": ["The remaining notes are on the crystal's structure and ground state.", "At its size, the gap in r²SCAN+rVV10 is typically 20 to 40% too narrow, by our tests, and can be under half the real one."]}, "run_times": {"this_property": ["r²SCAN+rVV10 single point with band energies, 6 runs (14 atoms, 60 k-points): from 14 s (bands at 48 k-points) to 50 s (bands at 181 k-points) on 16 vCPUs, summing to 3.3 min.", "BoltzTraP2, band interpolation and Boltzmann transport (14 atoms, 3 bands, 705 irreducible k-points): 19 s on 4 vCPUs (Intel Xeon).", "Together these used 54 vCPU-minutes."]}}